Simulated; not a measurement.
{"formula": "Ca2AgAu2Zn", "space_group": "Ibam", "property": "electric field gradients and quadrupole couplings", "method": {"name": "r²SCAN", "program": "dft", "known_error": "These runs use's own PAW data, which differ from the ground state's."}, "notes": ["The gradients are for atoms at rest. Vzz is the tensor's principal value of largest size. A coupling is the size of eQVzz/h, for the isotope's tabulated quadrupole moment Q (Stone, IAEA, INDC(NDS)-0833, 2021).", "Spin–orbit coupling is left out, which can move the gradients at and beside Au. In our tests it moved some heavy elements' by next to nothing, and Bi's in Bi₂Se₃ by over half."], "caution": "Some of these results are doubtful; see the notes after them.", "structure": {"cell": {"a": 6.056, "b": 14.613, "c": 6.039}, "sites": [["Ca", "8j", 0.234, 0.1694, 0], ["Ag", "4a", 0, 0, 0.25], ["Au", "8j", 0.2239, 0.3807, 0], ["Zn", "4b", 0.5, 0, 0.25]], "relaxed_in": "r²SCAN", "starting_structure": "a calculated one from the Alexandria database"}, "values": {"sites": {"Ca": {"Vzz_1e21_V_per_m2": 0.45, "asymmetry": 0.48, "isotope": "43Ca", "quadrupole_coupling_size_MHz": 0.447, "highest_NQR_line_MHz": 0.094}, "Ag": {"Vzz_1e21_V_per_m2": 1.94, "asymmetry": 0.84}, "Au": {"Vzz_1e21_V_per_m2": -3.2, "asymmetry": 0.72, "Vzz_axis": "along b", "isotope": "197Au", "quadrupole_coupling_size_MHz": 42.3, "highest_NQR_line_MHz": 22.9}, "Zn": {"Vzz_1e21_V_per_m2": 1.3, "asymmetry": 0.85, "isotope": "67Zn", "quadrupole_coupling_size_MHz": 3.85, "highest_NQR_line_MHz": 1.04}}}, "ground_state": {"method": "r²SCAN", "program": "dft", "energy_above_hull_meV_per_atom": 36, "magnetic_order": "none"}, "notes_on_the_results": {"notes": ["At Au, a coarser mesh of k-points changes the gradient by 16%.", "By Löwdin's projections in the DFT code, Au's d orbitals hold 9.73 electrons, and dxy + dx²−y² − (dxz + dyz)/2 − dz² is 0.00, with z along the axis of Vzz. These counts move charge from anions to cations, so they compare only between sites with like neighbours, and to about 0.03 electron. A positive imbalance makes Vzz more positive, but uneven p orbitals, which aren't counted, often outweigh it.", "The gradient at Au is less sure than the known error says. Those of linear gold(I) were 11 to 38% too small, and those of square-planar gold(III) up to 1.9 mm/s off, most of all where the measured one is near zero.", "At Ca, Ag and Zn, a coarser mesh of k-points may change the gradient by up to a quarter, or by 0.04 × 10²¹ V/m² where it is small.", "Where the asymmetry is near 1, Vzz's sign and axis say little."]}, "run_times": {"this_property": ["r²SCAN single point with electric field gradients (12 atoms, 864 k-points): 2.6 min on 4 vCPUs (Intel Xeon).", "r²SCAN single point with electric field gradients on a coarser k-mesh as a check (12 atoms, 320 k-points): 28 s on 4 vCPUs (Intel Xeon).", "r²SCAN single point (12 atoms, 320 k-points): 60 s on 16 vCPUs (AMD EPYC).", "Together these used 28 vCPU-minutes."]}}